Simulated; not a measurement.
{"formula": "Hf3Zr3RhBi2", "space_group": "P-62m", "property": "plasma frequency and Fermi velocity", "method": {"name": "r²SCAN", "program": "The DFT code and BoltzTraP2 26.3.1", "known_error": "In our tests on 28 metals, its plasma frequencies missed the measured ones by 13% in the median and were mostly too high, most of all in the magnets Fe and FeSn, at 1.7 and 2.6 times the measured."}, "notes": ["BoltzTraP2 interpolated the bands from 247 irreducible k-points. The sums over the Fermi surface are at 300 K, without spin–orbit coupling. The plasma frequency is Drude's, unscreened. All electrons are taken to have one mean free path λ, which isn't calculated. Correlations that make electrons heavier are left out."], "structure": {"cell": {"a": 7.928, "c": 3.67}, "sites": [["Hf", "3f", 0.2417, 0, 0], ["Zr", "3g", 0.6009, 0, 0.5], ["Rh", "1b", 0, 0, 0.5], ["Bi", "2c", "1/3", "2/3", 0]], "relaxed_in": "r²SCAN", "starting_structure": "a calculated one from the Open Quantum Materials Database"}, "values": {"plasma_frequency_eV": 3.3, "rms_fermi_velocity_1e5_m_per_s": 3.94, "resistivity_times_mean_free_path_1e-16_ohm_m2": 18.4, "lowest_plasma_frequency_eV": 1.77, "highest_plasma_frequency_eV": 5.13, "resistivity_times_mean_free_path_along_best_axis_1e-16_ohm_m2": 7.89, "resistivity_times_mean_free_path_along_worst_axis_1e-16_ohm_m2": 54.9}, "ground_state": {"method": "r²SCAN", "program": "dft", "energy_above_hull_meV_per_atom": 0, "magnetic_order": "none"}, "notes_on_the_results": {"notes": ["The plasma frequency is 1.77 eV in the ab plane and 5.13 along c, with a root mean square of 3.30. On their own k-mesh, these sums have 0.59 states per eV and atom at the Fermi level.", "The resistivity times λ is 54.9 × 10⁻¹⁶ Ω m² in the ab plane and 7.89 along c, with a harmonic mean of 18.4."]}, "run_times": {"this_property": ["r²SCAN single point with band energies (9 atoms, 275 k-points, bands at 49 k-points): 33 s on 4 vCPUs (AMD EPYC).", "r²SCAN single point with band energies, 4 runs (9 atoms, 275 k-points): from 14 s (bands at 120 k-points) to 33 s (bands at 320 k-points) on 16 vCPUs (AMD EPYC), summing to 1.7 min.", "BoltzTraP2, band interpolation and Boltzmann transport, 3 runs (9 atoms, 9 bands): from 3 s (49 irreducible k-points) to 5 s (247 irreducible k-points) on 4 vCPUs (Intel Xeon), summing to 12 s.", "Together these used 30 vCPU-minutes."]}}